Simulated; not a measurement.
{"formula": "Y3In", "space_group": "Immm", "property": "electric field gradients and quadrupole couplings", "method": {"name": "r²SCAN", "program": "dft", "known_error": "In our tests on 74 crystals, 83 quadrupole couplings of various elements lay typically 10% from the measured ones, and within 25% four times in five, though small ones can be far off."}, "notes": ["The gradients are for atoms at rest. Vzz is the tensor's principal value of largest size. A coupling is the size of eQVzz/h, for the isotope's tabulated quadrupole moment Q (Stone, IAEA, INDC(NDS)-0833, 2021). A site's number counts its element's sites in the structure's order.", "Spin–orbit coupling is left out, which can move the gradients at and beside In. In our tests it moved some heavy elements' by next to nothing, and Bi's in Bi₂Se₃ by over half."], "caution": "Some of these results are doubtful; see the notes after them.", "values": {"sites": {"Y1": {"Vzz_1e21_V_per_m2": -4.17, "asymmetry": 0.6}, "Y2": {"Vzz_1e21_V_per_m2": 8.53, "asymmetry": 0.02}, "In": {"Vzz_1e21_V_per_m2": 1.17, "asymmetry": 0.8, "Vzz_axis": "along a", "isotope": "115In", "quadrupole_coupling_size_MHz": 21.9, "highest_NQR_line_MHz": 3.45}}}, "structure": {"cell": {"a": 3.916, "b": 5.318, "c": 11.483}, "sites": [["Y", "2a", 0, 0, 0], ["Y", "4j", 0.5, 0, 0.2796], ["In", "2c", 0.5, 0.5, 0]], "relaxed_in": "r²SCAN", "starting_structure": "a calculated one from the Alexandria database"}, "ground_state": {"method": "r²SCAN", "program": "dft", "energy_above_hull_meV_per_atom": 45, "magnetic_order": "none"}, "notes_on_the_results": {"notes": ["By Löwdin's projections, In's p orbital along the axis of Vzz holds 0.81 electrons, and the two across it 0.91 each on average. These counts move charge from anions to cations, so they compare only between sites with like neighbours, and to about 0.03 electron. In our tests an imbalance of under 0.2 electron followed the gradient poorly.", "At Y1 and Y2, a coarser mesh of k-points may change the gradient by up to a quarter, or by 0.04 × 10²¹ V/m² where it is small.", "The remaining notes are on the crystal's structure and ground state.", "Another structure of this formula, one from the Materials Project in space group P6_3/mmc, lies 25 meV per atom below the crystal."]}, "run_times": {"this_property": ["r²SCAN single point with electric field gradients, 2 runs (4 atoms): 9 s (3,087 k-points) and 34 s (9,000 k-points) on 16 vCPUs.", "r²SCAN single point (4 atoms, 2,000 k-points): 31 s on 4 vCPUs (Intel Xeon).", "Together these used 14 vCPU-minutes."]}}